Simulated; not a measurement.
{"formula": "MgBe2P2", "space_group": "P-3m1", "property": "lattice thermal conductivity", "of": {"temperature_K": 600}, "method": {"name": "the phonons' Boltzmann equation with three-phonon, four-phonon and isotope scattering, and wave-like tunnelling between branches, on forces from r²SCAN", "program": "The DFT code, phono3py 4.13 and FourPhonon 1.3, with our own scripts for the force constants", "known_error": "In our test of r²SCAN near 300 K on 44 crystals that are bonded in three dimensions, it lay typically 13% above single crystals' measured values and 50% above polycrystals', and one in ten was off by a factor of 2."}, "notes": ["The crystal is taken as perfectly ordered, and any mixing of its elements on one kind of site, as in a solid solution, would usually lower the conductivity, and greatly if their masses differ widely.", "The conductivity is a mean over directions, for the perfect lattice as it is at 0 K, whether or not that survives to this temperature.", "The force constants were fitted to the forces in 114 randomly displaced supercells, with Born charges found by perturbation theory with r²SCAN.", "The strongest bonds set the cubic forces' share, which says little of a loosely held atom.", "The carriers' medians are weighted by the heat that each mode carries, and that of the free path needn't be the product of the other two. These medians follow whichever modes still carry the heat, so more scattering can raise them.", "Branches are counted from the lowest at each wavevector.", "The phonons' mesh has 2,601 wavevectors, and a listed mode's share of the heat is that of all its equivalent wavevectors together. The modes nearest Γ also stand for the longer waves that the mesh misses, so their shares, and those of the lowest frequencies, depend on the mesh. The four-phonon rates are sampled at random, so the lifetime and share of a mode that is scattered mostly that way can be far off.", "Tunnelling between branches is in the conductivity, and is left out of the shares of the heat and of the medians.", "Wavevectors q are in the reciprocal axes of the conventional cell."], "structure": {"cell": {"a": 3.645, "c": 6.203}, "sites": [["Mg", "1a", 0, 0, 0], ["Be", "2d", "1/3", "2/3", 0.3738], ["P", "2d", "1/3", "2/3", 0.7329]], "relaxed_in": "r²SCAN", "starting_structure": "a calculated one from the Materials Project"}, "values": {"conductivity_W_per_m_K": 6.0, "conductivity_by_axis_W_per_m_K": {"a": 6.6, "b": 6.6, "c": 4.9}, "isotopically_pure_conductivity_W_per_m_K": 6.1, "conductivity_in_100_nm_grains_W_per_m_K": 5.1, "conductivity_by_axis_within_one_100_nm_grain_W_per_m_K": {"a": 5.6, "b": 5.6, "c": 4.0}, "frequency_below_which_heat_is_carried_in_100_nm_grains_cm-1": {"50%": 157, "90%": 296}, "percent_of_heat_by_the_lowest_three_branches_in_100_nm_grains": 60, "lattice_thermal_diffusivity_mm2_per_s": 2.2, "isochoric_heat_capacity_MJ_per_m3_K": 2.73, "heat_carriers": {"median_free_path_nm": 7.2, "median_speed_km_per_s": 4.1, "median_lifetime_ps": 1.9, "percent_of_heat_capacity_that_carries_half_the_heat": 3.2}, "frequency_below_which_heat_is_carried_cm-1": {"50%": 142, "90%": 282}, "percent_of_heat_by_frequency_cm-1": {"0 to 50": 12, "50 to 100": 19, "100 to 150": 23, "150 to 200": 20, "200 to 250": 12, "250 to 300": 6, "300 to 350": 3, "350 to 400": 0, "400 to 450": 1, "over 450": 5}, "percent_of_heat_by_branch": {"1": 19, "2": 25, "3": 22, "4": 9, "5": 9, "6": 3, "7 to 15": 14}, "modes_that_carry_the_most_heat": [{"branch": 3, "at": "q = (1/17, 0, 0)", "equivalent_wavevectors": 6, "frequency_cm-1": 57, "speed_km_per_s": 9.0, "lifetime_ps": 11, "percent_of_heat": 3.8}, {"branch": 2, "at": "q = (1/17, 0, 1/9)", "equivalent_wavevectors": 6, "frequency_cm-1": 47, "speed_km_per_s": 5.4, "lifetime_ps": 28, "percent_of_heat": 3.0}, {"branch": 2, "at": "q = (1/17, 0, 0)", "equivalent_wavevectors": 6, "frequency_cm-1": 35, "speed_km_per_s": 5.4, "lifetime_ps": 21, "percent_of_heat": 2.6}, {"branch": 1, "at": "q = (1/17, 0, 1/9)", "equivalent_wavevectors": 6, "frequency_cm-1": 42, "speed_km_per_s": 4.9, "lifetime_ps": 23, "percent_of_heat": 2.0}, {"branch": 2, "at": "q = (0, 1/17, 1/9)", "equivalent_wavevectors": 6, "frequency_cm-1": 48, "speed_km_per_s": 5.4, "lifetime_ps": 18, "percent_of_heat": 2.0}, {"branch": 3, "at": "q = (0, 0, 1/9)", "equivalent_wavevectors": 2, "frequency_cm-1": 52, "speed_km_per_s": 8.7, "lifetime_ps": 15, "percent_of_heat": 1.7}, {"branch": 3, "at": "q = (0, 1/17, 1/9)", "equivalent_wavevectors": 6, "frequency_cm-1": 70, "speed_km_per_s": 7.9, "lifetime_ps": 5.5, "percent_of_heat": 1.3}, {"branch": 3, "at": "q = (1/17, 1/17, 1/9)", "equivalent_wavevectors": 12, "frequency_cm-1": 103, "speed_km_per_s": 8.1, "lifetime_ps": 2.7, "percent_of_heat": 1.1}], "heat_capacity_weighted_anharmonic_linewidth_percent_of_frequency": 2.8, "cubic_forces_at_classical_thermal_displacements_percent_of_harmonic": 28, "four_phonon_percent_of_heat_carrying_phonons_scattering": 20, "tunnelling_percent_of_conductivity": 5}, "ground_state": {"method": "r²SCAN", "program": "dft", "energy_above_hull_meV_per_atom": 0, "magnetic_order": "none"}, "notes_on_the_results": {"notes": ["The conductivity would be 30% higher without four-phonon scattering, and 1% lower in the relaxation-time approximation.", "Our own correction for the longest sound waves, which phono3py's mesh samples poorly, gives 7% of the conductivity.", "The grains' walls are taken to scatter every phonon. The conductivity in grains includes 0.31 W/(m K) of tunnelling, which was calculated again with the walls' scattering added to the modes' widths. The values by axis within one grain include tunnelling.", "Tunnelling isn't calculated again for the mean values without four-phonon scattering and with one isotope of each element, but is held at 0.31 W/(m K).", "By the fitted force constants, the lowest optical mode at Γ is 171 cm⁻¹, moving the atoms mostly perpendicular to c, with 81% of its kinetic energy on P and 19% on Be; and the lowest mode of the waves that double the cell, at A, is 96 cm⁻¹, moving the atoms mostly perpendicular to c, with 47% of its kinetic energy on Mg and 43% on P. A mode can be low because its atoms are heavy, so these shares needn't show which atom is held most loosely.", "A separate calculation of its harmonic spectrum, by frozen waves, found no imaginary mode at its own wavevectors.", "The remaining notes are on the crystal's structure and ground state.", "At its size, the gap in r²SCAN is typically 20 to 40% too narrow, by our tests, and can be under half the real one."]}, "run_times": {"this_property": ["Drawing of randomly displaced supercells: 1 s on 4 vCPUs (AMD EPYC).", "r²SCAN single point, 114 runs: from 6 s (20 atoms, 20 k-points) to 14 s (30 atoms, 18 k-points) on 4 vCPUs (AMD EPYC), summing to 18 min.", "r²SCAN single point, 4 runs (30 atoms): from 8 s (36 k-points) to 10 s (48 k-points) on 16 vCPUs (AMD EPYC), summing to 35 s.", "r²SCAN DFPT permittivity and Born charges with their ground state (5 atoms, 196 k-points, 405-point k-mesh for the density and further k-points of its own for the field's response): 23 s on 4 vCPUs (AMD EPYC).", "phono3py and FourPhonon, phonon Boltzmann transport with three-phonon scattering and randomly sampled four-phonon processes, after a fit of force constants to given forces (5 atoms, 2,601 three-phonon q-points): 2.8 min on 16 vCPUs (AMD EPYC).", "Together these used 2.1 vCPU-hours."]}}